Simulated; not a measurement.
{"material": "amorphous SiO₂/largely crystalline HfO₂ with an oxide layer of 75% Sn and 25% Ag", "family": "dipole layers between amorphous silica and largely crystalline hafnia", "design": {"dopant": "Sn", "codopant": "Ag", "share": 25}, "added_cations_1e14_per_cm2": {"Ag": 1.81, "Sn": 5.44}, "method": "Learned potentials made this structure. NEP89 quenched the two films, and PET-MAD relaxed them, and then, with every mass set to 25 u, melted the middle of the stack at 5000 K, held it at 3200 K for 4.5 ps, cooled it to 1400 K in 9 ps and then to 100 K, and relaxed it. r²SCAN at 500 eV (PAW, Γ point, dipole correction) then relaxed it for up to 12 steps, towards 0.12 eV/Å. Atoms tagged 0 stayed where the potentials put them, and those tagged 2 moved as one body. The undoped stacks' and crystalline oxides' values were calculated beforehand in the DFT code, with the same PAW files. A threshold shift is the vacuum step of a blank, which is the same stack with a layer of HfO₂, less this stack's.", "check_against_measurements": "This method missed its check: for six elements, differences between mean shifts were 0.32 V off, where 0.25 was allowed and predicting no change gives 0.44. That supports a large change's direction, and not its size. The other quantities are unchecked. No measured shift was compared for Ag. No measured shift was compared for Sn.", "limits": "There is no silicon channel, gate metal or fixed charge, and the layer was put at the interface by hand. The potentials have no explicit long-range electrostatics. PET-MAD's energies favour large dipoles more than r²SCAN's do, so it probably exaggerates differences between layers. The slab's free faces can set its gap. The melt's height is fixed by an assumed volume for each oxide, which the added thickness mostly repeats.", "note": "This is one small glass. Its step scatters from glass to glass by 0.6 to 1.2 V, depending on the layer, so only the mean of many is a prediction. A state's shares are as the DFT code divides it among the atoms, and another division would give other shares.", "zero_of_the_shifts": "The blank only adds HfO₂ to HfO₂, which should shift nothing, yet its vacuum step lies 0.26 ± 0.05 V from that of the stack with no layer, for an unknown cause. So the zero of these shifts is unsure by about that much, and those from the blank were mostly more negative than the measured ones. This layer's mean shift is negative from the blank and positive from the stack with no layer, so the calculation doesn't show which way it moves a threshold.", "threshold_shift_of_all_cells_V": {"mean": -0.268, "standard_error": 0.071, "cells": 116, "mean_from_the_stack_with_no_layer": 0.018}, "r2SCAN": {"vacuum_step_hafnia_less_silica_eV": -0.762, "slab_gap_eV": 2.811, "highest_filled_state_shares": {"Si": 0.0, "O": 0.96, "Hf": 0.04, "Sn": 0.0, "Ag": 0.0}, "lowest_empty_state_shares": {"Si": 0.06, "O": 0.57, "Hf": 0.03, "Sn": 0.24, "Ag": 0.11}, "threshold_shift_V": -1.64, "largest_force_left_eV_per_angstrom": 0.081, "dopants": {"Ag": {"effective_coordination_number": 4.53, "oxygen_bond_angstrom": 2.446, "share_of_its_oxygens_on_Si": 0.82, "share_of_its_oxygens_on_Hf": 0.27}, "Sn": {"effective_coordination_number": 4.76, "oxygen_bond_angstrom": 1.999, "share_of_its_oxygens_on_Si": 0.52, "share_of_its_oxygens_on_Hf": 0.52}}, "Si_O_Si_bridges": 39, "oxygens_on_one_Si": 18, "O_O_bonds": 0}, "structure_from_the_learned_potentials": {"cell_angstrom": [10.5, 10.5, 29.0], "elements": "Si O O O O O Si Si Si O O Si O O O O Si O Si O O Si Si O O O Si O O Si O O Si Si O Si O Si O O Si Si Si O O O O O Si O O O O O O O O O Si O O O Si O Si O Si O O O Si O Hf Hf Hf O O O O O O O O O O O O Hf Hf Hf O O Hf Hf Hf O Hf Hf O Hf Hf O O O O O Hf O O O Hf Hf O Hf O O O Hf O Hf O O O O O O O O Hf O O O O O O Hf Hf Hf O Hf O O O O Sn O O O O Sn O O O O Sn O Sn O O O O Sn Ag Sn Ag", "tags": "111000101110100101011000000101000111100011001001010100101011011010010101222211222112211111121122212121211122111121112212211112222212212122211122111111111111111111111", "positions_angstrom": [[9.49, 6.774, 10.931], [9.02, 5.616, 9.864], [3.557, 8.929, 12.228], [1.648, 9.165, 5.581], [3.771, 7.743, 5.203], [7.476, 1.032, 5.844], [6.736, 5.048, 14.703], [8.667, 5.42, 8.258], [0.161, 4.714, 13.067], [5.414, 5.199, 15.713], [6.24, 5.178, 13.175], [5.131, 8.196, 5.99], [3.742, 7.142, 14.753], [7.151, 5.95, 8.138], [3.136, 3.356, 7.147], [8.276, 7.601, 11.626], [9.757, 3.975, 6.235], [1.248, 3.771, 12.285], [4.71, 3.02, 7.119], [3.927, 5.444, 11.678], [1.882, 4.364, 9.299], [0.182, 9.459, 6.197], [2.316, 7.725, 5.9], [6.136, 0.165, 7.867], [9.752, 8.157, 5.86], [8.655, 4.036, 7.424], [6.038, 0.501, 6.307], [1.869, 9.655, 10.452], [9.465, 2.635, 5.43], [5.311, 2.681, 10.243], [4.958, 1.707, 6.181], [1.26, 6.576, 5.48], [10.224, 6.617, 6.045], [3.36, 9.11, 10.625], [5.963, 6.824, 11.124], [7.303, 10.082, 15.344], [4.365, 10.153, 9.895], [5.891, 5.716, 7.149], [1.317, 1.88, 8.448], [0.708, 3.971, 6.952], [5.912, 10.405, 9.454], [5.552, 5.372, 11.702], [0.189, 0.71, 8.607], [9.818, 6.382, 7.617], [6.251, 9.18, 12.56], [0.458, 9.828, 7.773], [9.933, 0.17, 5.482], [6.264, 1.316, 10.324], [9.016, 1.282, 6.198], [4.841, 4.021, 18.329], [6.062, 6.858, 5.975], [10.199, 0.244, 10.095], [9.345, 1.273, 7.818], [4.539, 5.926, 8.04], [3.542, 7.679, 9.861], [2.402, 7.455, 7.51], [10.405, 7.959, 10.288], [9.585, 5.311, 5.307], [0.322, 9.432, 10.883], [3.828, 2.542, 10.882], [4.741, 8.423, 7.561], [4.968, 1.474, 13.081], [3.868, 5.58, 15.186], [5.104, 2.772, 8.663], [6.792, 8.212, 11.383], [5.697, 9.625, 5.484], [1.774, 3.389, 8.017], [10.361, 6.032, 12.115], [5.662, 4.224, 6.549], [5.668, 9.727, 15.22], [3.788, 7.325, 8.317], [6.796, 9.162, 10.019], [4.401, 4.402, 23.357], [7.901, 9.654, 23.375], [6.151, 1.737, 22.26], [7.901, 0.622, 21.982], [2.677, 6.885, 20.11], [6.179, 6.935, 20.155], [6.153, 8.36, 23.744], [4.402, 3.149, 21.772], [7.905, 8.404, 21.789], [2.752, 5.654, 16.396], [6.322, 2.348, 20.225], [6.149, 5.549, 23.789], [6.148, 0.303, 23.796], [7.301, 3.612, 15.248], [7.856, 6.122, 15.122], [2.599, 8.007, 16.491], [5.18, 10.055, 17.462], [9.2, 0.734, 18.092], [5.771, 9.368, 19.261], [4.401, 0.621, 21.975], [9.108, 2.518, 14.731], [4.501, 7.781, 19.649], [4.401, 9.656, 23.372], [0.901, 0.623, 21.975], [0.901, 4.403, 23.362], [8.12, 3.446, 19.667], [4.404, 8.401, 21.788], [6.144, 3.154, 17.098], [7.9, 4.402, 23.36], [10.363, 5.846, 17.257], [2.651, 0.306, 23.793], [2.175, 2.657, 15.887], [7.804, 2.227, 17.971], [1.598, 4.398, 18.474], [2.653, 6.992, 22.269], [9.648, 3.11, 23.735], [9.511, 1.927, 20.0], [9.352, 3.772, 13.242], [4.464, 2.659, 19.624], [0.831, 2.902, 19.569], [9.654, 8.362, 23.745], [7.872, 8.254, 19.617], [9.874, 4.448, 19.728], [3.046, 10.048, 16.946], [7.902, 5.877, 21.977], [9.65, 1.74, 22.264], [0.734, 5.21, 14.491], [9.653, 6.993, 22.27], [2.653, 5.55, 23.79], [9.597, 7.136, 20.047], [8.841, 9.897, 19.38], [7.459, 4.694, 18.099], [0.719, 1.512, 18.056], [2.652, 3.11, 23.727], [0.897, 3.15, 21.778], [9.652, 0.305, 23.797], [2.651, 1.739, 22.258], [7.901, 3.15, 21.775], [2.601, 2.053, 20.139], [9.651, 5.55, 23.79], [0.903, 5.875, 21.976], [1.316, 8.932, 15.157], [0.902, 8.4, 21.788], [1.516, 0.714, 16.228], [0.901, 9.657, 23.371], [6.152, 6.992, 22.268], [6.15, 3.108, 23.729], [0.783, 6.312, 19.21], [10.101, 10.383, 16.506], [1.403, 7.706, 17.958], [4.403, 5.875, 21.971], [2.651, 8.362, 23.742], [4.601, 10.059, 13.496], [3.567, 4.349, 14.145], [9.958, 3.276, 16.285], [4.324, 8.011, 17.658], [4.937, 1.349, 18.21], [1.124, 4.411, 16.386], [2.968, 0.511, 14.463], [5.119, 2.15, 15.821], [6.015, 4.034, 10.842], [0.016, 9.415, 12.461], [2.675, 4.099, 11.056], [8.337, 8.968, 14.762], [10.14, 9.693, 14.411], [7.821, 7.657, 17.768], [7.784, 0.952, 14.567], [0.145, 1.151, 14.438], [7.259, 10.357, 16.951], [8.439, 6.015, 17.006], [1.951, 7.326, 13.182], [3.747, 2.38, 14.484], [7.24, 1.147, 12.393]]}, "structure_after_r2SCAN": {"cell_angstrom": [10.5, 10.5, 29.0], "elements": "Si O O O O O Si Si Si O O Si O O O O Si O Si O O Si Si O O O Si O O Si O O Si Si O Si O Si O O Si Si Si O O O O O Si O O O O O O O O O Si O O O Si O Si O Si O O O Si O Hf Hf Hf O O O O O O O O O O O O Hf Hf Hf O O Hf Hf Hf O Hf Hf O Hf Hf O O O O O Hf O O O Hf Hf O Hf O O O Hf O Hf O O O O O O O O Hf O O O O O O Hf Hf Hf O Hf O O O O Sn O O O O Sn O O O O Sn O Sn O O O O Sn Ag Sn Ag", "tags": "111000101110100101011000000101000111100011001001010100101011011010010101222211222112211111121122212121211122111121112212211112222212212122211122111111111111111111111", "positions_angstrom": [[9.645, 6.703, 10.868], [9.078, 5.556, 9.842], [3.647, 8.798, 12.197], [1.648, 9.165, 5.581], [3.771, 7.743, 5.203], [7.476, 1.032, 5.844], [6.959, 4.841, 14.546], [8.667, 5.42, 8.258], [0.31, 4.575, 12.951], [5.644, 5.016, 15.542], [6.455, 5.105, 13.034], [5.131, 8.196, 5.99], [3.971, 6.934, 14.574], [7.151, 5.95, 8.138], [3.136, 3.356, 7.147], [8.452, 7.567, 11.542], [9.757, 3.975, 6.235], [1.396, 3.645, 12.162], [4.71, 3.02, 7.119], [4.115, 5.414, 11.551], [1.947, 4.349, 9.3], [0.182, 9.459, 6.197], [2.316, 7.725, 5.9], [6.136, 0.165, 7.867], [9.752, 8.157, 5.86], [8.655, 4.036, 7.424], [6.038, 0.501, 6.307], [1.982, 9.663, 10.397], [9.465, 2.635, 5.43], [5.441, 2.618, 10.214], [4.958, 1.707, 6.181], [1.26, 6.576, 5.48], [10.224, 6.617, 6.045], [3.444, 9.062, 10.621], [6.156, 6.743, 10.967], [7.525, 9.793, 15.195], [4.501, 10.08, 9.943], [5.891, 5.716, 7.149], [1.317, 1.88, 8.448], [0.708, 3.971, 6.952], [6.017, 10.353, 9.442], [5.741, 5.309, 11.584], [0.189, 0.71, 8.607], [9.818, 6.382, 7.617], [6.401, 9.06, 12.442], [0.458, 9.828, 7.773], [9.933, 0.17, 5.482], [6.401, 1.27, 10.257], [9.016, 1.282, 6.198], [5.117, 3.664, 18.153], [6.062, 6.858, 5.975], [10.252, 0.177, 10.086], [9.345, 1.273, 7.818], [4.539, 5.926, 8.04], [3.566, 7.633, 9.862], [2.402, 7.455, 7.51], [10.575, 7.865, 10.191], [9.585, 5.311, 5.307], [0.443, 9.351, 10.798], [3.991, 2.484, 10.933], [4.741, 8.423, 7.561], [5.173, 1.258, 12.932], [4.113, 5.374, 15.0], [5.104, 2.772, 8.663], [6.963, 8.127, 11.258], [5.697, 9.625, 5.484], [1.774, 3.389, 8.017], [10.506, 5.919, 12.027], [5.662, 4.224, 6.549], [5.885, 9.467, 15.091], [3.788, 7.325, 8.317], [6.953, 9.111, 9.916], [4.693, 3.946, 23.136], [8.193, 9.199, 23.154], [6.443, 1.282, 22.039], [8.193, 0.167, 21.762], [2.986, 6.438, 19.904], [6.472, 6.5, 19.928], [6.445, 7.904, 23.523], [4.694, 2.693, 21.551], [8.197, 7.948, 21.569], [3.0, 5.403, 16.211], [6.606, 1.939, 19.993], [6.441, 5.094, 23.568], [6.44, -0.152, 23.575], [7.464, 3.358, 15.025], [8.158, 5.822, 14.969], [2.827, 7.733, 16.336], [5.446, 9.674, 17.313], [9.441, 0.342, 17.922], [6.047, 8.962, 19.098], [4.693, 0.166, 21.754], [9.302, 2.304, 14.568], [4.798, 7.351, 19.443], [4.693, 9.2, 23.151], [1.193, 0.167, 21.755], [1.193, 3.948, 23.141], [8.402, 3.043, 19.47], [4.696, 7.946, 21.567], [6.41, 2.812, 16.911], [8.192, 3.946, 23.139], [10.662, 5.586, 17.109], [2.943, -0.15, 23.572], [2.362, 2.421, 15.663], [8.107, 1.862, 17.734], [1.879, 4.049, 18.276], [2.945, 6.536, 22.048], [9.94, 2.654, 23.514], [9.799, 1.518, 19.778], [9.533, 3.59, 13.103], [4.744, 2.279, 19.419], [1.117, 2.529, 19.359], [9.946, 7.907, 23.524], [8.158, 7.839, 19.416], [10.149, 4.042, 19.525], [3.298, 9.753, 16.766], [8.194, 5.422, 21.756], [9.942, 1.285, 22.043], [0.93, 5.062, 14.356], [9.945, 6.537, 22.049], [2.945, 5.095, 23.569], [9.867, 6.724, 19.84], [9.114, 9.491, 19.2], [7.719, 4.318, 17.914], [0.957, 1.213, 17.804], [2.944, 2.655, 23.507], [1.189, 2.694, 21.557], [9.944, -0.15, 23.576], [2.943, 1.283, 22.037], [8.193, 2.694, 21.554], [2.882, 1.641, 19.909], [9.943, 5.095, 23.569], [1.195, 5.419, 21.755], [1.568, 8.68, 14.966], [1.194, 7.945, 21.567], [1.776, 0.435, 16.037], [1.193, 9.201, 23.15], [6.444, 6.537, 22.047], [6.442, 2.652, 23.508], [1.085, 5.962, 19.038], [10.373, 10.017, 16.338], [1.684, 7.417, 17.835], [4.695, 5.419, 21.75], [2.943, 7.907, 23.521], [4.778, 9.871, 13.418], [3.795, 4.164, 13.936], [10.132, 3.142, 16.077], [4.572, 7.681, 17.462], [5.25, 0.997, 17.985], [1.373, 4.159, 16.202], [3.168, 0.321, 14.317], [5.284, 1.947, 15.632], [6.193, 3.964, 10.741], [0.165, 9.262, 12.367], [2.848, 4.056, 11.005], [8.537, 8.7, 14.561], [10.344, 9.442, 14.31], [8.104, 7.27, 17.557], [7.981, 0.706, 14.491], [0.316, 0.92, 14.321], [7.523, 9.974, 16.815], [8.738, 5.615, 16.841], [2.12, 7.107, 13.062], [3.944, 2.199, 14.284], [7.448, 0.957, 12.307]]}, "run_times": ["melt and quench of 2 cells with the learned potential PET-MAD, 64 runs (165 atoms): 2,189 to 5,012 s each on 4 vCPUs (AMD EPYC, Intel Xeon).", "r²SCAN relaxation, 127 runs (165 atoms): 136 to 1,533 s each on 16 vCPUs (AMD EPYC, Intel Xeon).", "HSE06 single point, 4 runs (165 atoms): 758 to 1,166 s each on 16 vCPUs (Intel Xeon)."]}